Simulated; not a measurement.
{"fragment": "cyclo[CCHCHCHCHCH]", "formula": "C6H5", "face": "Mo₅Si₃(110)", "about": "Part of a network of reactions for the thermal atomic layer deposition of Mo5Si3 on itself. The slab was cut from the crystal at rev-vdW-DF2's lattice (a = 9.661, c = 4.905 Å), and is 6.8 Å thick, with its lowest 39% of atoms held and Si outermost. In rev-vdW-DF2 it had the lowest surface energy of 18 endings of 3 low-index faces that aren't polar, each in its smallest cell, at chemical potentials midway between those of the film's equilibria with its two neighbouring solids. In rev-vdW-DF2's tests of this slab with Cl, CO and an adatom, a finer k-mesh than the energies' moved an energy of adsorption by up to 0.01 eV (0.7%), a wider cell (where the site was the same) by 0.010 eV (0.5%), and more held layers by 0.11 eV (5.8%), where the percentages are of those energies' mean size.", "method": "Plane-wave PAW DFT. rev-vdW-DF2 made the structures and vibrations, from starts that learned potentials proposed, and r²SCAN+rVV10, optB88-vdW and RPBE are single points on those structures. optB88-vdW is close kin to rev-vdW-DF2, so their agreement shows little, and RPBE has no dispersion, so it binds large fragments too weakly. A star marks what is adsorbed. Each fragment is alone in its cell on a clean face, where a film that grows is crowded and rough. Energies are electronic, with no zero-point energy unless they say so. The slab is Mo30Si24, with its lowest 21 atoms held, in a cell of 1.01 nm² by 25 Å, with a dipole correction. Its k-mesh is 2×2 shifted for structures and 3×3 for energies, which are extrapolated from a Gaussian smearing of 0.2 eV. Each energy had a search for lower electronic states. rev-vdW-DF2's also tested for a magnet, and the other methods have spin only where it found one. Free molecules and solids were relaxed in rev-vdW-DF2 too, in cells and meshes of their own, and each method has one cutoff for them and the slab. Atoms count as bonded within 1.22 times the sum of their covalent radii plus 0.1 Å, and hollows of different stacking aren't told apart. Wavenumbers are with the slab held still, so by the reduced mass the stretch of a bond to one of its atoms is too low, by up to about half where that atom is much the lighter.", "search": "The learned potential PET-MAD relaxed 112 starts, which were made by docking it at random sites. It then tried 96 changes to the lowest. Another learned potential relaxed 144 more starts. DFT relaxed 4 of the proposed structures.", "known_errors": ["Against 9 binding energies of H, O and small molecules on Ru, Rh and Ir, derived from measurements, the mean absolute error was 0.33 eV (29% of the mean size) in rev-vdW-DF2, 0.49 (43%) in r²SCAN+rVV10, 0.33 (29%) in optB88-vdW and 0.29 (25%) in RPBE. In rev-vdW-DF2, all of them were too strong. RPBE's error is mostly that of NH₃ and two alkanes, which it binds too weakly or not at all. In rev-vdW-DF2, 7 differences between them of over 0.2 eV (0.61 on average) were 25% off, and 100% had the right sign. So rev-vdW-DF2 missed our pass mark (0.2 eV and 25%, with differences under 50% off and 85% right in sign). Trends between faces are barely tested. No measured case had a halogen, a precursor or a large ligand, or was on Mo or a compound.", "A random 75 early fragments were searched again, about three times as hard and from another seed. In rev-vdW-DF2 that found a state over 0.1 eV lower (3% of a mean formation energy) in 6 of them, by at most 0.8 eV. The larger ones among them had had about 50 to 65 starts on PET-MAD, where later ones have 112."], "formation_energy_eV": {"reaction": "6 CH4(g) → cyclo[CCHCHCHCHCH]* + 9.5 H2(g)", "rev-vdW-DF2": 6.07, "r²SCAN+rVV10": 6.98, "optB88-vdW": 5.94, "RPBE": 7.68, "range": "1.74 eV, 26% of their mean size (1.04 eV without RPBE)", "signs": "agree"}, "in_rev-vdW-DF2": {"bonded": "C to 2 Mo", "bonds_to_the_slab_Å": {"C1–Mo(s)": [2.27, 2.37]}, "own_bonds_Å": {"C1–C2": 1.43, "C2–C4": 1.39, "C4–C6": 1.4, "C6–C8": 1.39, "C1–C10": 1.42, "C8–C10": 1.4}, "bader_charge_e": -0.39, "bader_charges_e": {"C1": -0.4, "C2": -0.03, "C4": -0.02, "C6": -0.01, "C8": -0.01, "C10": -0.04}, "work_function_eV": {"clean": 4.92, "with_it": 4.25}, "d_band_centre_of_the_bonded_atoms_when_clean_eV": -0.32, "largest_move_of_a_slab_atom_Å": 0.18, "wavenumbers_cm-1": "39 56 87 156 199 214 382 422 606 621 673 709 811 899 944 973 976 982 1042 1073 1150 1189 1267 1318 1400 1442 1536 1555 3014 3023 3072 3082 3095", "poses_and_their_eV_above_it_on_the_structures_mesh": [["C to 2 Mo", 0.0], ["C to 1 Si", 0.1], ["C to 1 Mo and 1 Si; C to 1 Si; C to 2 Mo; C to 1 Mo", 0.24]], "structure_Å": "C1 0.00 0.00 1.07; C2 0.93 -0.78 1.81; H3 1.35 -1.70 1.38; C4 1.35 -0.44 3.10; H5 2.07 -1.08 3.61; C6 0.86 0.71 3.71; H7 1.20 0.99 4.71; C8 -0.08 1.49 3.05; H9 -0.50 2.39 3.52; C10 -0.51 1.13 1.76; H11 -1.29 1.75 1.32; Mo(s) 0.90 1.04 -0.85; Mo(s) -0.87 -0.86 -0.84"}, "run_times": ["a search for a fragment's poses with the learned potential PET-MAD (65 atoms): 699 s on 16 vCPUs (AMD EPYC).", "relaxations with a learned potential, and not DFT (65 atoms): 31 s on one shared H100.", "rev-vdW-DF2 relaxation of a slab, 5 runs (54 to 65 atoms): 20 to 211 s each on 16 vCPUs (AMD EPYC, Intel Xeon).", "rev-vdW-DF2 single point on a slab, with a search for lower electronic states, 3 runs (54 to 65 atoms): 17 to 585 s each on 16 vCPUs (AMD EPYC, Intel Xeon).", "r²SCAN+rVV10 single point on a slab, with a search for lower electronic states, 2 runs (54 to 65 atoms): 51 to 259 s each on 16 vCPUs (AMD EPYC, Intel Xeon).", "optB88-vdW single point on a slab, with a search for lower electronic states, 2 runs (54 to 65 atoms): 41 to 64 s each on 16 vCPUs (Intel Xeon).", "RPBE single point on a slab, with a search for lower electronic states, 2 runs (54 to 65 atoms): 19 to 41 s each on 16 vCPUs (AMD EPYC, Intel Xeon).", "rev-vdW-DF2 force constants of an adsorbate by finite differences in the DFT code, 2 runs (65 atoms): 473 to 670 s each on 16 vCPUs (AMD EPYC, Intel Xeon)."]}